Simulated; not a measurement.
{"formula": "Cu3SbSe4", "space_group": "I-42m", "property": "relaxed structure and ground state", "method": {"name": "PBE", "program": "VASP 6.6.1", "in_general": "The crystal is relaxed with density functional theory in VASP, a plane-wave PAW code, using PBE, a GGA functional, with spin. DFT starts from a learned potential's guess (PET-MAD or PET-OMat) where that lies near the starting structure, and from the starting structure too where the guess goes far. A few collinear magnetic orders are tried wherever a moment survives, and the relaxation keeps the starting symmetry unless such an order lowers it. All this is at 0 K, for perfectly ordered crystals, without zero-point energy, spin–orbit coupling, a Hubbard U or long-range dispersion forces. VASP gives the energies, forces and stresses, and our own optimiser moves the atoms and the cell, with the stress corrected for the finite cutoff."}, "structure": {"cell": {"a": 5.732, "c": 11.414}, "sites": [["Cu", "2a", 0, 0, 0], ["Cu", "4d", 0, 0.5, 0.25], ["Sb", "2b", 0, 0, 0.5], ["Se", "8i", 0.232, 0.232, 0.1344]], "relaxed_in": "PBE", "starting_structure": "a measured one from the Crystallography Open Database", "before_relaxation": {"space_group": "I-42m", "cell": {"a": 5.661, "c": 11.28}, "sites": [["Cu", "2a", 0, 0, 0], ["Cu", "4d", 0, 0.5, 0.25], ["Sb", "2b", 0, 0, 0.5], ["Se", "8i", 0.2421, 0.2421, 0.1313]]}}, "values": {"volume_Å3_per_atom": 23.44, "density_g_per_cm3": 5.56, "formation_energy_eV_per_atom": -0.181, "band_gap_eV": 0.0, "magnetic_order": "none"}, "measured": ["Measured at an unlisted temperature: a = 5.661 Å and c = 11.280 Å (Zeitschrift für Kristallographie 209, 685, 1994; COD 8104120). The relaxed volume is 3.7% larger. In the measured cell, the relaxed fractional coordinates put every atom within 0.09 Å of its measured place."], "notes_on_the_results": {"notes": ["Relaxed Cu₃SbSe₄: space group I-42m, 8 atoms in the primitive cell, 23.44 Å³ per atom, 5.56 g/cm³", "Neighbours: Cu1 has 4 Se at 2.43 Å [CuSe₄ tetrahedron, angles 102 to 114°]. Cu2 has 4 Se at 2.42 Å [CuSe₄ tetrahedron, angles 107 to 114°]. Sb has 4 Se at 2.66 Å [SbSe₄ tetrahedron]. Se has 3 Cu (2 at 2.42 and 1 at 2.43 Å) and 1 Sb at 2.66 Å.", "Formation energy: −0.181 eV per atom, from fcc Cu (space group Fm-3m), rhombohedral Sb (space group R-3m) and trigonal Se (space group P3_121).", "Magnetism: no moments. No lower state came from starting with parallel spins.", "Band gap (PBE): none, so it is a metal. The density of states at the Fermi level, averaged over about 0.1 eV, is 0.36 per eV per atom."]}, "run_times": {"this_calculation": ["VASP, PBE single point, 4 runs (8 atoms): from 21 s (32 k-points, spin-polarised, light settings) to 46 s (147 k-points, spin-polarised, light settings) on 16 vCPUs (AMD EPYC), summing to 2.0 min.", "The learned potential PET-OMat, finite-difference Hessian to precondition DFT's relaxation (8 atoms): 7 s on 4 vCPUs (Intel Xeon).", "VASP, PBE relaxation (8 atoms, 147 k-points, 2 steps): 58 s on 16 vCPUs (Intel Xeon).", "VASP, PBE single point with band energies (8 atoms, 245 k-points, bands at 70 k-points): 81 s on 16 vCPUs (AMD EPYC).", "Together these used 70 vCPU-minutes."]}}